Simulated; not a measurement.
{"formula": "Mn4Zn5", "space_group": "I4/mmm", "property": "plasma frequency and Fermi velocity", "method": {"name": "r²SCAN", "program": "The DFT code and BoltzTraP2 26.3.1", "known_error": "In our tests on 28 metals, its plasma frequencies missed the measured ones by 13% in the median and were mostly too high, most of all in the magnets Fe and FeSn, at 1.7 and 2.6 times the measured."}, "notes": ["BoltzTraP2 interpolated the bands from 259 irreducible k-points. The sums over the Fermi surface are at 300 K, without spin–orbit coupling. The plasma frequency is Drude's, unscreened. All electrons are taken to have one mean free path λ, which isn't calculated. Correlations that make electrons heavier are left out.", "These are the figures of the magnetic order that is given, and can change much with that order.", "The remaining notes are on the crystal's structure and ground state.", "r²SCAN can give a metal moments that are too large, or that the real one lacks, and can choose the wrong order.", "r²SCAN's large moments on Mn made several metals' volumes over 5% too large in our tests."], "values": {"plasma_frequency_eV": 4.2, "rms_fermi_velocity_1e5_m_per_s": 4.91, "resistivity_times_mean_free_path_1e-16_ohm_m2": 14.4, "lowest_plasma_frequency_eV": 3.73, "highest_plasma_frequency_eV": 5.0, "resistivity_times_mean_free_path_along_best_axis_1e-16_ohm_m2": 10.2, "resistivity_times_mean_free_path_along_worst_axis_1e-16_ohm_m2": 18.1}, "structure": {"cell": {"a": 8.143, "c": 3.826}, "sites": [["Mn", "8i", 0.331, 0, 0], ["Zn", "2a", 0, 0, 0], ["Zn", "8h", 0.3348, 0.3348, 0]], "relaxed_in": "r²SCAN", "starting_structure": "a calculated one from the Alexandria database"}, "ground_state": {"method": "r²SCAN", "program": "dft", "energy_above_hull_meV_per_atom": 20, "magnetic_order": "antiferromagnetic"}, "notes_on_the_results": {"notes": ["The plasma frequency is 3.73 eV in the ab plane and 5.00 along c, with a root mean square of 4.20. On their own k-mesh, these sums have 0.39 states per eV and atom at the Fermi level.", "The resistivity times λ is 18.1 × 10⁻¹⁶ Ω m² in the ab plane and 10.2 along c, with a harmonic mean of 14.4."]}, "run_times": {"this_property": ["r²SCAN single point with band energies, 3 runs (9 atoms, 648 k-points, spin-polarised): from 16 s (bands at 259 k-points) to 31 s (bands at 320 k-points) on 16 vCPUs (AMD EPYC), summing to 67 s.", "BoltzTraP2, band interpolation and Boltzmann transport, 2 runs (9 atoms, 12 bands): 9 s (121 irreducible k-points) and 9 s (259 irreducible k-points) on 4 vCPUs (Intel Xeon).", "Together these used 19 vCPU-minutes."]}}